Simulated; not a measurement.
{"material": "amorphous P₀.₇Ta₀.₃O₂.₅ on 3C-SiC", "family": "amorphous insulators on silicon, germanium and other cubic channels", "design": {"channel": "3C-SiC", "host": "P", "guest": "Ta", "share": 0.3, "nitrogen": 0}, "what": "one periodic stack of amorphous P₀.₇Ta₀.₃O₂.₅ and 3C-SiC(001), with two interfaces", "formula": "Ta7C60O80P17Si70", "method": "A stack is periodic, with two abrupt interfaces on 3C-SiC(001), and has no native oxide, interlayer, hydrogen or fixed charge. Both of the channel's faces end in Si. The insulator has just enough extra anions to take the electrons of the faces' cut bonds. The insulator was melted and quenched between the faces by the learned potential PET-MAD, with every mass set to 25 u, under restraints that keep the channel whole, its back bonds free of anions, the anions apart and the film unpolarised. Then r²SCAN relaxed it for up to about eight steps at one k-point, with the channel's inner planes held, and lined up the two sides by the potentials at their atoms. The insulator's edges are medians over 6 cells of the glass alone, which PET-MAD quenched and r²SCAN relaxed. They are from PBE0 with 1/ε∞ of exact exchange, in one snapshot of PET-MAD's zero-point and 300 K vibrations. The channel's edges are HSE06's at r²SCAN's lattice, with the valence edge raised as spin–orbit coupling raises r²SCAN's. The code is our DFT code, but for the channel's lattice and spin–orbit shift and the glass's ε∞, which are VASP's.", "check_against_measurements": {"summary": "This method failed its check, against internal photoemission from one group on 12 channels and photoemission from seven groups on silicon. Between channels, a change in the insulator's conduction edge over the channel's valence edge was 0.68 eV off (root mean square), where 0.5 was allowed and predicting no change gives 0.70. A change of insulator was 0.69 eV off for electrons, against 0.64, and 0.87 for holes, against 0.92. Without silica, both were about twice as far off as predicting no change. Against internal photoemission, the conduction edges of insulators other than silica lay 0.5 eV too low on silicon, on average, and 0.5 eV too high on germanium. Barriers for holes were 0.7 eV too high on average, and Al₂O₃'s and HfO₂'s on silicon 0.9 to 2.3 eV too high. Nine of the alloy channels weren't compared, SiGe among them. The channel's gap, which the barrier for electrons subtracts, is unchecked, as are the density, the permittivity and the bonds.", "properties": {}}, "caveats": ["The potential feels no long-range field, and it sets where the ions near the interface end up, and so the interface's dipole. Melting eight pairs again in r²SCAN moved their mean barriers by up to 0.7 eV, and the standard errors leave that out.", "A stack has a gap if r²SCAN gives it over 0.3 eV at its one k-point. The others are averaged in, and the mean is unsound if they are the majority.", "By our own rule, a cell is partly crystallised if its cations' strongest Bragg peak is over half a perfect crystal's. Glassy ones have 0.15 to 0.4 of it, and some lie between.", "The hybrid's gaps of these glasses can miss those of real films by about 2 eV either way. Silica's is 9.9 eV against a measured 8.9 (Afanas'ev and Stesmans, 2000)."], "this_stack": {"electron_barrier_ev": 0.748, "hole_barrier_ev": 3.733, "r2scan_gap_at_one_k_point_ev": 1.261}, "mean_of_all_stacks": {"electron_barrier_ev": null, "hole_barrier_ev": null, "percent_with_a_gap": 40.0}, "partly_crystallised": false, "strongest_bragg_peak_of_the_cations": 0.369, "mean_atom_of_the_channel_faces": {"bonds_to_insulator_anions": 2.0, "bonds_to_insulator_cations": 0.0, "bonds_along_the_face": 0.0, "share_with_under_four_bonds": 0.0}, "largest_force_left_ev_angstrom": 0.089, "quench_ps": 13.8, "structure_from_learned_potential": {"lattice_angstrom": [[8.708, 4.354, 0.0], [-4.354, 8.708, 0.0], [0.0, 0.0, 33.811]], "sites_fractional": [["Si", 0.995, 0.9988, 0.3848], ["Si", 0.2912, 0.0983, 0.3852], ["Si", 0.2262, 0.4186, 0.3893], ["Si", 0.5148, 0.5048, 0.383], ["Si", 0.3995, 0.8006, 0.3841], ["Si", 0.6974, 0.8995, 0.3845], ["Si", 0.5805, 0.1944, 0.3832], ["Si", 0.8663, 0.2822, 0.3875], ["Si", 0.8054, 0.6021, 0.3845], ["Si", 0.1024, 0.7026, 0.3845], ["C", 0.2442, 0.2566, 0.3566], ["C", 0.3465, 0.9508, 0.3533], ["C", 0.4533, 0.652, 0.3527], ["C", 0.5488, 0.3498, 0.3521], ["C", 0.6445, 0.0477, 0.3529], ["C", 0.7512, 0.7499, 0.3532], ["C", 0.8518, 0.4442, 0.356], ["C", 0.9419, 0.149, 0.3541], ["C", 0.0491, 0.8508, 0.3534], ["C", 0.1548, 0.551, 0.3544], ["Si", 0.0958, 0.2032, 0.3232], ["Si", 0.1985, 0.9001, 0.3215], ["Si", 0.3021, 0.6007, 0.3214], ["Si", 0.3963, 0.3012, 0.3218], ["Si", 0.4965, 0.9985, 0.3212], ["Si", 0.6017, 0.7013, 0.3212], ["Si", 0.7007, 0.3986, 0.3215], ["Si", 0.7957, 0.0983, 0.3213], ["Si", 0.9004, 0.8001, 0.3215], ["Si", 0.0027, 0.4968, 0.323], ["C", 0.15, 0.05, 0.2897], ["C", 0.45, 0.15, 0.2897], ["C", 0.35, 0.45, 0.2897], ["C", 0.65, 0.55, 0.2897], ["C", 0.55, 0.85, 0.2897], ["C", 0.85, 0.95, 0.2897], ["C", 0.75, 0.25, 0.2897], ["C", 0.05, 0.35, 0.2897], ["C", 0.95, 0.65, 0.2897], ["C", 0.25, 0.75, 0.2897], ["Si", 0.0, 0.0, 0.2576], ["Si", 0.3, 0.1, 0.2576], ["Si", 0.2, 0.4, 0.2576], ["Si", 0.5, 0.5, 0.2576], ["Si", 0.4, 0.8, 0.2576], ["Si", 0.7, 0.9, 0.2576], ["Si", 0.6, 0.2, 0.2576], ["Si", 0.9, 0.3, 0.2576], ["Si", 0.8, 0.6, 0.2576], ["Si", 0.1, 0.7, 0.2576], ["C", 0.25, 0.25, 0.2254], ["C", 0.35, 0.95, 0.2254], ["C", 0.45, 0.65, 0.2254], ["C", 0.55, 0.35, 0.2254], ["C", 0.65, 0.05, 0.2254], ["C", 0.75, 0.75, 0.2254], ["C", 0.85, 0.45, 0.2254], ["C", 0.95, 0.15, 0.2254], ["C", 0.05, 0.85, 0.2254], ["C", 0.15, 0.55, 0.2254], ["Si", 0.1, 0.2, 0.1932], ["Si", 0.2, 0.9, 0.1932], ["Si", 0.3, 0.6, 0.1932], ["Si", 0.4, 0.3, 0.1932], ["Si", 0.5, 1.0, 0.1932], ["Si", 0.6, 0.7, 0.1932], ["Si", 0.7, 0.4, 0.1932], ["Si", 0.8, 0.1, 0.1932], ["Si", 0.9, 0.8, 0.1932], ["Si", 1.0, 0.5, 0.1932], ["C", 0.15, 0.05, 0.161], ["C", 0.45, 0.15, 0.161], ["C", 0.35, 0.45, 0.161], ["C", 0.65, 0.55, 0.161], ["C", 0.55, 0.85, 0.161], ["C", 0.85, 0.95, 0.161], ["C", 0.75, 0.25, 0.161], ["C", 0.05, 0.35, 0.161], ["C", 0.95, 0.65, 0.161], ["C", 0.25, 0.75, 0.161], ["Si", 0.0, 0.0, 0.1288], ["Si", 0.3, 0.1, 0.1288], ["Si", 0.2, 0.4, 0.1288], ["Si", 0.5, 0.5, 0.1288], ["Si", 0.4, 0.8, 0.1288], ["Si", 0.7, 0.9, 0.1288], ["Si", 0.6, 0.2, 0.1288], ["Si", 0.9, 0.3, 0.1288], ["Si", 0.8, 0.6, 0.1288], ["Si", 0.1, 0.7, 0.1288], ["C", 0.25, 0.25, 0.0966], ["C", 0.35, 0.95, 0.0966], ["C", 0.45, 0.65, 0.0966], ["C", 0.55, 0.35, 0.0966], ["C", 0.65, 0.05, 0.0966], ["C", 0.75, 0.75, 0.0966], ["C", 0.85, 0.45, 0.0966], ["C", 0.95, 0.15, 0.0966], ["C", 0.05, 0.85, 0.0966], ["C", 0.15, 0.55, 0.0966], ["Si", 0.1, 0.1987, 0.064], ["Si", 0.1999, 0.9003, 0.0654], ["Si", 0.3, 0.6017, 0.064], ["Si", 0.4036, 0.305, 0.0623], ["Si", 0.4989, 0.0061, 0.0649], ["Si", 0.5984, 0.7017, 0.0648], ["Si", 0.6999, 0.4003, 0.0614], ["Si", 0.8013, 0.0993, 0.0647], ["Si", 0.901, 0.7951, 0.065], ["Si", 0.9965, 0.4955, 0.0625], ["C", 0.1535, 0.0477, 0.033], ["C", 0.4544, 0.1556, 0.0296], ["C", 0.3529, 0.4569, 0.0291], ["C", 0.6471, 0.5577, 0.0295], ["C", 0.5458, 0.8553, 0.0349], ["C", 0.854, 0.946, 0.0349], ["C", 0.7528, 0.2434, 0.0293], ["C", 0.0475, 0.344, 0.0292], ["C", 0.9462, 0.6457, 0.03], ["C", 0.2467, 0.753, 0.0331], ["Si", 0.0074, 0.9794, 0.0026], ["Si", 0.2983, 0.1072, 0.0003], ["Si", 0.2002, 0.4004, 0.9991], ["Si", 0.4909, 0.5413, 0.9954], ["Si", 0.3923, 0.822, 0.0026], ["Si", 0.6997, 0.9013, 0.0056], ["Si", 0.6119, 0.177, 0.9951], ["Si", 0.9095, 0.26, 0.9955], ["Si", 0.7886, 0.6261, 0.9962], ["Si", 0.1019, 0.6938, 0.0004], ["O", 0.9239, 0.6117, 0.6769], ["P", 0.5955, 0.8026, 0.5044], ["O", 0.8248, 0.8447, 0.6608], ["O", 0.0209, 0.223, 0.879], ["O", 0.9667, 0.6478, 0.5327], ["O", 0.5384, 0.4807, 0.954], ["O", 0.0298, 0.0325, 0.6201], ["O", 0.3224, 0.6609, 0.665], ["O", 0.3463, 0.4714, 0.4911], ["O", 0.5627, 0.3029, 0.8151], ["O", 0.9158, 0.4738, 0.4699], ["O", 0.0557, 0.6914, 0.7975], ["O", 0.7955, 0.1608, 0.6419], ["O", 0.8553, 0.1265, 0.7523], ["P", 0.9019, 0.6911, 0.5724], ["O", 0.6265, 0.2797, 0.7286], ["O", 0.8723, 0.691, 0.746], ["O", 0.7262, 0.7169, 0.4973], ["Ta", 0.7278, 0.2464, 0.7854], ["O", 0.0039, 0.264, 0.588], ["O", 0.4716, 0.6946, 0.5], ["P", 0.9655, 0.5301, 0.6419], ["O", 0.3373, 0.6452, 0.7861], ["O", 1.0, 0.6297, 0.606], ["P", 0.789, 0.9884, 0.7646], ["O", 0.2155, 0.6739, 0.8678], ["O", 0.3219, 0.364, 0.6846], ["O", 0.0539, 0.839, 0.9778], ["O", 0.5908, 0.3456, 0.597], ["O", 0.4305, 0.7921, 0.6098], ["O", 0.8612, 0.3231, 0.9544], ["P", 0.5028, 0.425, 0.84], ["O", 0.5633, 0.4224, 0.8804], ["O", 0.9644, 0.1126, 0.9772], ["P", 0.3324, 0.1151, 0.5405], ["O", 0.829, 0.4098, 0.8816], ["O", 0.8459, 0.9491, 0.4063], ["O", 0.9523, 0.6547, 0.4057], ["O", 0.7901, 0.1, 0.5713], ["P", 0.4819, 0.4554, 0.5971], ["O", 0.7655, 0.6132, 0.5708], ["O", 0.1093, 0.4556, 0.6471], ["O", 0.7355, 0.9114, 0.7283], ["P", 0.0317, 0.3625, 0.4592], ["Ta", 0.7942, 0.2747, 0.5919], ["O", 0.9568, 0.2698, 0.4278], ["O", 0.5547, 0.5627, 0.8177], ["P", 0.9481, 0.3357, 0.8603], ["O", 0.572, 0.757, 0.6726], ["P", 0.4873, 0.6192, 0.7773], ["O", 0.4353, 0.6893, 0.9771], ["O", 0.4621, 0.5352, 0.5581], ["O", 0.793, 0.5568, 0.9528], ["O", 0.8121, 0.3696, 0.5422], ["Ta", 0.8286, 0.9857, 0.6218], ["O", 0.6541, 0.0263, 0.9781], ["O", 0.3907, 0.2512, 0.5477], ["P", 0.6376, 0.4344, 0.7335], ["O", 0.7459, 0.4416, 0.7674], ["O", 0.3123, 0.0394, 0.504], ["O", 0.1502, 0.5486, 0.977], ["O", 0.7171, 0.2426, 0.4073], ["O", 0.8906, 0.8938, 0.788], ["O", 0.4227, 0.011, 0.5731], ["O", 0.5773, 0.7217, 0.7577], ["O", 0.4921, 0.4845, 0.7495], ["O", 0.2502, 0.2525, 0.9769], ["O", 0.4385, 0.1472, 0.4065], ["O", 0.6737, 0.0439, 0.7917], ["P", 0.5183, 0.9002, 0.5866], ["O", 0.5487, 0.8477, 0.4051], ["O", 0.8877, 0.8428, 0.5792], ["O", 0.6114, 0.4789, 0.5007], ["O", 0.7456, 0.7756, 0.9785], ["O", 0.1875, 0.0974, 0.5666], ["O", 0.346, 0.962, 0.9775], ["O", 0.3305, 0.4184, 0.6098], ["Ta", 0.8033, 0.5328, 0.5132], ["O", 0.6799, 0.53, 0.7002], ["O", 0.3466, 0.4306, 0.8361], ["O", 0.3778, 0.4584, 0.4071], ["O", 0.628, 0.9494, 0.6143], ["O", 0.134, 0.4363, 0.4298], ["O", 0.2515, 0.7508, 0.406], ["Ta", 0.1906, 0.5745, 0.8273], ["O", 0.6095, 0.2476, 0.9517], ["O", 0.5314, 0.5657, 0.6274], ["O", 0.1436, 0.0477, 0.4063], ["O", 0.8576, 0.4293, 0.629], ["Ta", 0.7538, 0.7292, 0.7022], ["O", 0.8633, 0.2786, 0.8216], ["O", 0.6581, 0.5531, 0.4067], ["O", 0.088, 0.2912, 0.493], ["P", 0.1028, 0.1533, 0.6008], ["O", 0.201, 0.2187, 0.6332], ["P", 0.991, 0.7798, 0.7652], ["O", 0.5823, 0.9293, 0.4825], ["P", 0.4552, 0.6957, 0.6487], ["O", 0.0438, 0.4475, 0.8407], ["O", 0.5903, 0.8242, 0.5521], ["P", 0.465, 0.5326, 0.5093], ["O", 0.0785, 0.8483, 0.7363], ["Ta", 0.7028, 0.4041, 0.9291], ["P", 0.2457, 0.3673, 0.6481]]}, "structure_after_r2scan": {"lattice_angstrom": [[8.708, 4.354, 0.0], [-4.354, 8.708, 0.0], [0.0, 0.0, 33.811]], "sites_fractional": [["Si", 0.9956, 0.9985, 0.3853], ["Si", 0.2925, 0.0983, 0.3854], ["Si", 0.2298, 0.417, 0.3889], ["Si", 0.5159, 0.505, 0.3834], ["Si", 0.4005, 0.8004, 0.3848], ["Si", 0.6979, 0.8994, 0.385], ["Si", 0.5814, 0.1946, 0.3836], ["Si", 0.8661, 0.2814, 0.3874], ["Si", 0.8058, 0.6015, 0.3848], ["Si", 0.1032, 0.702, 0.3851], ["C", 0.2457, 0.2561, 0.3567], ["C", 0.3472, 0.9504, 0.3539], ["C", 0.454, 0.6522, 0.3532], ["C", 0.5494, 0.35, 0.3526], ["C", 0.6449, 0.0476, 0.3534], ["C", 0.7517, 0.7497, 0.3538], ["C", 0.8522, 0.4438, 0.3564], ["C", 0.9428, 0.1487, 0.3545], ["C", 0.0495, 0.8501, 0.354], ["C", 0.1553, 0.5501, 0.3552], ["Si", 0.0964, 0.2029, 0.3232], ["Si", 0.1989, 0.9, 0.3218], ["Si", 0.3025, 0.6008, 0.3217], ["Si", 0.3975, 0.3014, 0.3218], ["Si", 0.4971, 0.9984, 0.3215], ["Si", 0.6019, 0.7015, 0.3214], ["Si", 0.7008, 0.3984, 0.3216], ["Si", 0.7961, 0.0983, 0.3215], ["Si", 0.9005, 0.8001, 0.3217], ["Si", 0.0029, 0.4968, 0.3231], ["C", 0.15, 0.05, 0.2897], ["C", 0.45, 0.15, 0.2897], ["C", 0.35, 0.45, 0.2897], ["C", 0.65, 0.55, 0.2897], ["C", 0.55, 0.85, 0.2897], ["C", 0.85, 0.95, 0.2897], ["C", 0.75, 0.25, 0.2897], ["C", 0.05, 0.35, 0.2897], ["C", 0.95, 0.65, 0.2897], ["C", 0.25, 0.75, 0.2897], ["Si", 0.0, 0.0, 0.2576], ["Si", 0.3, 0.1, 0.2576], ["Si", 0.2, 0.4, 0.2576], ["Si", 0.5, 0.5, 0.2576], ["Si", 0.4, 0.8, 0.2576], ["Si", 0.7, 0.9, 0.2576], ["Si", 0.6, 0.2, 0.2576], ["Si", 0.9, 0.3, 0.2576], ["Si", 0.8, 0.6, 0.2576], ["Si", 0.1, 0.7, 0.2576], ["C", 0.25, 0.25, 0.2254], ["C", 0.35, 0.95, 0.2254], ["C", 0.45, 0.65, 0.2254], ["C", 0.55, 0.35, 0.2254], ["C", 0.65, 0.05, 0.2254], ["C", 0.75, 0.75, 0.2254], ["C", 0.85, 0.45, 0.2254], ["C", 0.95, 0.15, 0.2254], ["C", 0.05, 0.85, 0.2254], ["C", 0.15, 0.55, 0.2254], ["Si", 0.1, 0.2, 0.1932], ["Si", 0.2, 0.9, 0.1932], ["Si", 0.3, 0.6, 0.1932], ["Si", 0.4, 0.3, 0.1932], ["Si", 0.5, 1.0, 0.1932], ["Si", 0.6, 0.7, 0.1932], ["Si", 0.7, 0.4, 0.1932], ["Si", 0.8, 0.1, 0.1932], ["Si", 0.9, 0.8, 0.1932], ["Si", 1.0, 0.5, 0.1932], ["C", 0.15, 0.05, 0.161], ["C", 0.45, 0.15, 0.161], ["C", 0.35, 0.45, 0.161], ["C", 0.65, 0.55, 0.161], ["C", 0.55, 0.85, 0.161], ["C", 0.85, 0.95, 0.161], ["C", 0.75, 0.25, 0.161], ["C", 0.05, 0.35, 0.161], ["C", 0.95, 0.65, 0.161], ["C", 0.25, 0.75, 0.161], ["Si", 0.0, 0.0, 0.1288], ["Si", 0.3, 0.1, 0.1288], ["Si", 0.2, 0.4, 0.1288], ["Si", 0.5, 0.5, 0.1288], ["Si", 0.4, 0.8, 0.1288], ["Si", 0.7, 0.9, 0.1288], ["Si", 0.6, 0.2, 0.1288], ["Si", 0.9, 0.3, 0.1288], ["Si", 0.8, 0.6, 0.1288], ["Si", 0.1, 0.7, 0.1288], ["C", 0.25, 0.25, 0.0966], ["C", 0.35, 0.95, 0.0966], ["C", 0.45, 0.65, 0.0966], ["C", 0.55, 0.35, 0.0966], ["C", 0.65, 0.05, 0.0966], ["C", 0.75, 0.75, 0.0966], ["C", 0.85, 0.45, 0.0966], ["C", 0.95, 0.15, 0.0966], ["C", 0.05, 0.85, 0.0966], ["C", 0.15, 0.55, 0.0966], ["Si", 0.1001, 0.1985, 0.0642], ["Si", 0.2001, 0.9, 0.0656], ["Si", 0.3007, 0.6015, 0.064], ["Si", 0.4036, 0.3046, 0.0626], ["Si", 0.4993, 0.0053, 0.0651], ["Si", 0.5985, 0.7018, 0.065], ["Si", 0.7002, 0.4002, 0.062], ["Si", 0.8014, 0.099, 0.065], ["Si", 0.9008, 0.7958, 0.0653], ["Si", 0.997, 0.4958, 0.063], ["C", 0.1536, 0.0474, 0.0337], ["C", 0.4546, 0.1551, 0.0303], ["C", 0.3545, 0.4562, 0.0293], ["C", 0.6482, 0.5571, 0.0303], ["C", 0.5461, 0.8548, 0.0351], ["C", 0.8534, 0.9459, 0.0352], ["C", 0.7533, 0.2442, 0.0301], ["C", 0.0478, 0.3445, 0.0298], ["C", 0.947, 0.6466, 0.0311], ["C", 0.2469, 0.7529, 0.0337], ["Si", 0.0076, 0.9791, 0.0036], ["Si", 0.2985, 0.1065, 0.0013], ["Si", 0.2005, 0.4002, 0.0], ["Si", 0.4936, 0.5415, 0.9963], ["Si", 0.3923, 0.8209, 0.0035], ["Si", 0.6994, 0.9013, 0.006], ["Si", 0.6118, 0.1779, 0.9968], ["Si", 0.9107, 0.2594, 0.9972], ["Si", 0.7912, 0.6264, 0.9982], ["Si", 0.1019, 0.6939, 0.0015], ["O", 0.946, 0.5976, 0.6791], ["P", 0.6062, 0.7828, 0.5074], ["O", 0.8426, 0.8333, 0.6671], ["O", 0.0415, 0.2375, 0.8874], ["O", 0.9863, 0.634, 0.5362], ["O", 0.5505, 0.4899, 0.9543], ["O", 0.0469, 0.0171, 0.6278], ["O", 0.3459, 0.6368, 0.6715], ["O", 0.3663, 0.4427, 0.4945], ["O", 0.59, 0.2831, 0.8174], ["O", 0.9307, 0.4648, 0.4733], ["O", 0.0918, 0.6827, 0.7982], ["O", 0.8091, 0.1435, 0.6461], ["O", 0.8864, 0.1078, 0.7579], ["P", 0.9246, 0.6741, 0.5763], ["O", 0.6623, 0.2577, 0.7315], ["O", 0.904, 0.677, 0.7486], ["O", 0.7405, 0.7019, 0.5022], ["Ta", 0.7601, 0.2304, 0.7899], ["O", 0.0223, 0.2435, 0.5927], ["O", 0.4867, 0.6711, 0.5017], ["P", 0.9866, 0.5106, 0.645], ["O", 0.3686, 0.6295, 0.7851], ["O", 0.0251, 0.6036, 0.6082], ["P", 0.8167, 0.9711, 0.7699], ["O", 0.258, 0.6577, 0.8675], ["O", 0.3445, 0.3418, 0.6879], ["O", 0.0537, 0.8386, 0.9791], ["O", 0.6071, 0.3258, 0.6006], ["O", 0.4439, 0.7744, 0.6158], ["O", 0.8632, 0.3177, 0.9551], ["P", 0.5249, 0.4061, 0.8404], ["O", 0.5757, 0.4076, 0.8816], ["O", 0.9655, 0.1128, 0.9787], ["P", 0.3465, 0.0889, 0.5463], ["O", 0.8464, 0.4212, 0.883], ["O", 0.8466, 0.949, 0.4072], ["O", 0.9534, 0.6517, 0.4069], ["O", 0.8105, 0.0817, 0.5756], ["P", 0.4992, 0.4368, 0.5998], ["O", 0.7863, 0.6009, 0.5756], ["O", 0.1286, 0.4345, 0.6526], ["O", 0.7588, 0.8946, 0.7344], ["P", 0.0409, 0.3493, 0.4591], ["Ta", 0.8115, 0.2577, 0.595], ["O", 0.9542, 0.2675, 0.4289], ["O", 0.5805, 0.5439, 0.8187], ["P", 0.9683, 0.3429, 0.8655], ["O", 0.5944, 0.7336, 0.6762], ["P", 0.5172, 0.5968, 0.7776], ["O", 0.4336, 0.6872, 0.9783], ["O", 0.4797, 0.5152, 0.5608], ["O", 0.8068, 0.553, 0.9556], ["O", 0.8322, 0.3583, 0.5472], ["Ta", 0.846, 0.9695, 0.6263], ["O", 0.6546, 0.0283, 0.9791], ["O", 0.3971, 0.2284, 0.5527], ["P", 0.6709, 0.4118, 0.7359], ["O", 0.7754, 0.4244, 0.7707], ["O", 0.3302, 0.0038, 0.5116], ["O", 0.1495, 0.5484, 0.9785], ["O", 0.7177, 0.2422, 0.4081], ["O", 0.9197, 0.8754, 0.7925], ["O", 0.4426, 0.9966, 0.5808], ["O", 0.6124, 0.6965, 0.7583], ["O", 0.523, 0.4601, 0.7511], ["O", 0.2505, 0.252, 0.9784], ["O", 0.4393, 0.1473, 0.4073], ["O", 0.7056, 0.0275, 0.798], ["P", 0.5334, 0.8775, 0.5911], ["O", 0.5495, 0.8478, 0.4065], ["O", 0.9174, 0.8244, 0.5858], ["O", 0.6318, 0.4593, 0.5046], ["O", 0.7441, 0.7733, 0.9796], ["O", 0.2022, 0.0681, 0.5727], ["O", 0.3461, 0.9614, 0.9789], ["O", 0.3481, 0.4021, 0.6133], ["Ta", 0.8227, 0.52, 0.5162], ["O", 0.7122, 0.5087, 0.703], ["O", 0.3698, 0.4097, 0.8342], ["O", 0.3794, 0.4594, 0.408], ["O", 0.6504, 0.919, 0.6174], ["O", 0.1421, 0.4251, 0.4311], ["O", 0.2522, 0.7504, 0.4071], ["Ta", 0.2211, 0.5601, 0.8275], ["O", 0.6086, 0.2547, 0.9543], ["O", 0.5492, 0.5464, 0.6303], ["O", 0.1444, 0.0489, 0.4071], ["O", 0.8777, 0.4088, 0.6333], ["Ta", 0.7749, 0.7124, 0.7072], ["O", 0.8888, 0.2691, 0.8272], ["O", 0.6591, 0.5529, 0.4078], ["O", 0.0944, 0.2742, 0.4928], ["P", 0.1198, 0.1326, 0.606], ["O", 0.2223, 0.2001, 0.6369], ["P", 0.0211, 0.77, 0.7671], ["O", 0.5933, 0.9126, 0.4874], ["P", 0.475, 0.674, 0.6531], ["O", 0.0668, 0.4459, 0.8431], ["O", 0.5925, 0.7978, 0.5558], ["P", 0.4839, 0.5098, 0.5113], ["O", 0.1014, 0.8462, 0.7382], ["Ta", 0.7104, 0.4056, 0.9314], ["P", 0.2666, 0.3483, 0.6517]]}, "definitions": "The barrier for holes is the channel's valence edge less the insulator's, and that for electrons is the insulator's conduction edge less the channel's. By our own rule, the glass's valence edge passes over one filled level for every 20 anions, which in oxides usually puts it 0.2 to 0.7 eV under the highest, and with nitrogen can put it further. Its conduction edge passes over up to as many empty levels that are spread over fewer than ten atoms.", "notes_on_the_results": {"why_null": "Most of this design's stacks have no gap, so charge can cross their interfaces and pin the line-up. The mean barriers are left null, as are those of each stack with no gap."}, "run_times": ["r²SCAN and HSE06 on the channel's crystal in our DFT code (8 atoms): 9 s on 16 vCPUs (AMD EPYC).", "melt, quench and vibrations of the glass with PET-MAD, 6 runs (105 atoms): 1,469 to 3,062 s each on 4 vCPUs (AMD EPYC, Intel Xeon).", "r²SCAN relaxation of the glass in our DFT code, 6 runs (105 atoms): 200 to 850 s each on 16 vCPUs (AMD EPYC, Intel Xeon).", "levels of the glass in our DFT code, once with HSE06 and twice with dielectric-dependent PBE0, 6 runs (105 atoms): 244 to 574 s each on 16 vCPUs (AMD EPYC, Intel Xeon).", "melt and quench of the insulator on the channel with PET-MAD, 10 runs (234 atoms): 765 to 1,192 s each on 16 vCPUs (AMD EPYC).", "r²SCAN relaxation of the stack in our DFT code, 10 runs (234 atoms): 120 to 383 s each on 16 vCPUs (AMD EPYC, Intel Xeon)."]}